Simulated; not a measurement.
{"formula": "PdCr2O6", "space_group": "Pnnm", "property": "Bader charges", "method": {"name": "r²SCAN+U (U = 1 eV on Cr), with Bader's analysis of the density", "program": "our DFT code", "known_error": "In our tests on over 100 crystals, our DFT code's and VASP's mean charges of an element differed by 0.01 e in the median, and by about 0.3 e at most, in perchlorates, where our DFT code's match a calculation with all the electrons."}, "notes": ["A Bader charge is not an oxidation state: in a salt it's usually smaller, and in an alloy it also counts how the atoms share the space.", "Our own script averages the atoms' charges, and gives any maximum of the density on a bond between two like atoms of a non-metal or metalloid to those atoms.", "The remaining notes are on the crystal's structure and ground state.", "r²SCAN+U can choose the wrong magnetic order, or give one to a crystal that really has none."], "structure": {"cell": {"a": 4.496, "b": 5.086, "c": 8.097}, "sites": [["Pd", "2a", 0, 0, 0], ["Cr", "4f", 0, 0.5, 0.1884], ["O", "4g", 0.1988, 0.3447, 0], ["O", "8h", 0.2382, 0.8257, 0.1751]], "relaxed_in": "r²SCAN+U (U = 1 eV on Cr)", "starting_structure": "a calculated one from the Alexandria database"}, "values": {"mean_charges_e": {"Pd": 1.53, "Cr": 2.09, "O": -0.95}, "mean_basin_volumes_Å3": {"Pd": 10.7, "Cr": 6.9, "O": 11.3}}, "ground_state": {"method": "r²SCAN+U", "program": "our DFT code", "energy_above_hull_meV_per_atom": 54, "magnetic_order": "antiferromagnetic"}, "notes_on_the_results": {"notes": ["The remaining notes are on the crystal's structure and ground state.", "In our tests on oxides of tetravalent or pentavalent Cr, so narrow a gap in r²SCAN with a U was typically a quarter of HSE06's. So it may be several times too narrow, though the only one that we could set against measurement was too wide."]}, "run_times": {"this_property": ["Our DFT code, r²SCAN+U single point with Bader charges (18 atoms, 216 k-points, spin-polarised): 35 s on 16 vCPUs (AMD EPYC)."]}}